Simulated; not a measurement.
{"material": "amorphous Al₀.₉La₀.₁O₁.₅ on monolayer MoS₂", "family": "amorphous insulators on monolayer channels", "design": {"channel": "MoS2", "host": "Al", "guest": "La", "share": 0.1, "nitrogen": 0}, "what": "one periodic stack of amorphous Al₀.₉La₀.₁O₁.₅ and monolayer MoS₂, with two interfaces", "formula": "Al47La5Mo12H8O82S24", "method": "A stack is periodic, with one perfect trigonal prismatic sheet of 12 formula units between the two faces of a film of the insulator. The film was melted and quenched alone by the learned potential PET-MAD, with every mass set to 25 u, and four hydrogens on each face, which extra anions balance (two H₂O in an oxide). Restraints kept it within 21 Å, the anions apart, and each hydrogen on an anion near its face. That potential, with D3's dispersion, laid the sheet on the film and set the stack's height. Then r²SCAN+rVV10 relaxed its atoms for up to about eight steps at Γ, and r²SCAN at one other k-point lined up the sheet and the film's middle by the potentials at their atoms. The insulator's edges are medians over 6 cells of the glass alone, which PET-MAD quenched and r²SCAN relaxed. They are from PBE0 with 1/ε∞ of exact exchange, in one snapshot of PET-MAD's zero-point and 300 K vibrations. The sheet is cut from the 2H crystal, as r²SCAN+rVV10 relaxes that. Its edges are the free sheet's in HSE06, each moved as spin–orbit coupling moves r²SCAN's. The code is our DFT code, but for the crystal, the spin–orbit shifts and the glass's ε∞, which are VASP's.", "check_against_measurements": {"summary": "This method failed its check, against 20 barriers for holes by photoemission on MoS₂ and WS₂ of one or more layers. A change of insulator was 1.31 eV off (root mean square), where 0.5 was allowed and predicting no change gives 1.28. The values were 1.0 eV off, and the worst, one each of TiO₂ and ZnO, 2.5 eV. Three changes of channel on silica were 0.95 eV off, against 0.57. Six conduction edges by internal photoemission were from 0.4 eV too low to 1.4 eV too high. These figures are from before hydrogen was tethered to the anions in the melt. The channel's gap, which the barrier for electrons subtracts, is unchecked, as are the density, the permittivity and the bonds.", "properties": {}}, "caveats": ["The barriers rest on the dipoles of the film's faces, which the potential and the assumed amount of hydrogen set, and the standard errors leave that out. The potential feels no long-range field, and nothing keeps a film unpolarised. So a stack's barriers are for the film's middle, between faces whose own can differ by 2 eV. An insulator that is grown on a sheet may meet it quite differently, and its screening of the sheet's gap isn't included.", "A stack has a gap if r²SCAN gives it over 0.3 eV at its one k-point. The others are averaged in, and the mean is unsound if they are the majority.", "By our own rule, a cell is partly crystallised if its cations' strongest Bragg peak is over half a perfect crystal's. Glassy ones have 0.15 to 0.4 of it, and some lie between.", "The hybrid's gaps of these glasses can miss those of real films by about 2 eV either way. Silica's is 9.9 eV against a measured 8.9 (Afanas'ev and Stesmans, 2000).", "The quick quench leaves defects in some films, such as molecules of water, or silicon with under four anions."], "against_photoemission": "This very pair wasn't compared. In the check's Al₂O₃ on monolayer MoS₂, the insulator's conduction edge over the channel's valence edge is 0.31 eV above one group's measured value, and the barrier for holes is 0.61 eV below one group's measured value. In the check's Al₂O₃ on multilayer MoS₂, the barrier for holes is within 0.1 eV of the median of 2 series of measurements (whose values span 0.0 eV). This design may miss by another amount.", "this_stack": {"electron_barrier_ev": 2.579, "hole_barrier_ev": 2.399, "r2scan_gap_at_one_k_point_ev": 1.883}, "mean_of_all_stacks": {"electron_barrier_ev": 2.324, "hole_barrier_ev": 2.651, "percent_with_a_gap": 100.0}, "partly_crystallised": false, "strongest_bragg_peak_of_the_cations": 0.166, "closest_pair_across_without_hydrogen": {"atoms": "S–O", "angstrom": 2.92}, "hydrogens_on_no_anion": 0, "oxygens_with_two_or_more_hydrogens": 0, "quench_ps": 14.4, "structure_from_learned_potential": {"lattice_angstrom": [[11.0, 0.0, 0.0], [-5.5, 9.526, 0.0], [0.0, 0.0, 25.835]], "sites_fractional": [["Mo", 0.1424, 0.6344, 0.0598], ["S", 0.8101, 0.3023, 0.9986], ["S", 0.8099, 0.3006, 0.1191], ["Mo", 0.3098, 0.9678, 0.06], ["S", 0.976, 0.6349, 0.9999], ["S", 0.9756, 0.6328, 0.1204], ["Mo", 0.1425, 0.1343, 0.0599], ["S", 0.8079, 0.7976, 0.0003], ["S", 0.8071, 0.8013, 0.1201], ["Mo", 0.3094, 0.4687, 0.0594], ["S", 0.9777, 0.1336, 0.9987], ["S", 0.9746, 0.1343, 0.119], ["Mo", 0.4759, 0.8003, 0.0587], ["S", 0.144, 0.47, 0.9991], ["S", 0.1423, 0.4675, 0.1195], ["Mo", 0.4767, 0.3013, 0.0595], ["S", 0.1392, 0.9647, 0.0013], ["S", 0.1427, 0.9684, 0.1205], ["Mo", 0.6414, 0.633, 0.0598], ["S", 0.3088, 0.3016, 0.9995], ["S", 0.3096, 0.3021, 0.1196], ["Mo", 0.8093, 0.9663, 0.0585], ["S", 0.4759, 0.6333, 0.9991], ["S", 0.4756, 0.635, 0.1196], ["Mo", 0.6438, 0.1345, 0.0588], ["S", 0.3076, 0.8011, 0.9995], ["S", 0.3105, 0.8016, 0.1197], ["Mo", 0.8097, 0.4678, 0.0595], ["S", 0.4762, 0.1346, 0.9997], ["S", 0.478, 0.1351, 0.1197], ["Mo", 0.9739, 0.7989, 0.0609], ["S", 0.643, 0.4676, 0.9995], ["S", 0.6432, 0.4674, 0.1198], ["Mo", 0.9767, 0.3018, 0.0587], ["S", 0.643, 0.9674, 0.9983], ["S", 0.6446, 0.9676, 0.1175], ["O", 0.2411, 0.1663, 0.7422], ["O", 0.1303, 0.9483, 0.3761], ["O", 0.1066, 0.2948, 0.7883], ["Al", 0.9178, 0.8007, 0.513], ["Al", 0.3675, 0.1706, 0.5834], ["Al", 0.9098, 0.7842, 0.8262], ["O", 0.3376, 0.037, 0.8097], ["O", 0.038, 0.9475, 0.7939], ["O", 0.1363, 0.5238, 0.4428], ["O", 0.9661, 0.3815, 0.3504], ["O", 0.2799, 0.4301, 0.5011], ["O", 0.8362, 0.0849, 0.787], ["Al", 0.5761, 0.2564, 0.4891], ["Al", 0.0936, 0.5427, 0.3765], ["Al", 0.6136, 0.6634, 0.5689], ["O", 0.2503, 0.2303, 0.5629], ["O", 0.6557, 0.1038, 0.6002], ["Al", 0.3667, 0.6675, 0.7743], ["Al", 0.19, 0.9249, 0.6513], ["O", 0.1949, 0.8082, 0.4588], ["Al", 0.3522, 0.8265, 0.3255], ["La", 0.0903, 0.1153, 0.8742], ["Al", 0.617, 0.8111, 0.4828], ["O", 0.9935, 0.6265, 0.3922], ["O", 0.7361, 0.7125, 0.8088], ["Al", 0.5919, 0.4135, 0.6027], ["Al", 0.2017, 0.9946, 0.764], ["Al", 0.7488, 0.4837, 0.7109], ["O", 0.6127, 0.1181, 0.7905], ["O", 0.192, 0.8662, 0.7171], ["O", 0.1696, 0.6237, 0.5491], ["O", 0.6599, 0.9368, 0.7061], ["Al", 0.8657, 0.9719, 0.3134], ["Al", 0.0172, 0.6099, 0.5834], ["Al", 0.682, 0.3013, 0.8092], ["Al", 0.7622, 0.2709, 0.629], ["O", 0.3573, 0.412, 0.7139], ["O", 0.3899, 0.956, 0.3747], ["O", 0.5253, 0.4867, 0.5502], ["O", 0.576, 0.4791, 0.3636], ["O", 0.0884, 0.738, 0.6345], ["O", 0.5988, 0.6498, 0.2664], ["La", 0.7604, 0.4406, 0.3458], ["Al", 0.3538, 0.7031, 0.5701], ["O", 0.3176, 0.5322, 0.6044], ["O", 0.4837, 0.8501, 0.7928], ["O", 0.4396, 0.9568, 0.8892], ["O", 0.8759, 0.2218, 0.6618], ["Al", 0.9419, 0.2564, 0.8116], ["O", 0.4856, 0.3382, 0.4576], ["Al", 0.0633, 0.7951, 0.4135], ["O", 0.4302, 0.5484, 0.7948], ["O", 0.5988, 0.025, 0.218], ["O", 0.9584, 0.2382, 0.8792], ["O", 0.4946, 0.0804, 0.4612], ["O", 0.3988, 0.666, 0.7076], ["O", 0.2705, 0.9153, 0.2916], ["Al", 0.1625, 0.1005, 0.5165], ["O", 0.5256, 0.8821, 0.3121], ["Al", 0.5479, 0.0046, 0.4095], ["O", 0.7294, 0.5984, 0.6086], ["Al", 0.1131, 0.6666, 0.6988], ["Al", 0.6416, 0.0478, 0.2831], ["Al", 0.4232, 0.3435, 0.3907], ["O", 0.5792, 0.2732, 0.8624], ["Al", 0.3407, 0.9485, 0.4911], ["O", 0.8857, 0.8923, 0.659], ["O", 0.7566, 0.8054, 0.3434], ["O", 0.5476, 0.2642, 0.5579], ["O", 0.7529, 0.7824, 0.5277], ["O", 0.9349, 0.5689, 0.725], ["O", 0.6874, 0.3646, 0.6582], ["Al", 0.8975, 0.2018, 0.3668], ["O", 0.2908, 0.0536, 0.5238], ["Al", 0.5301, 0.8008, 0.6709], ["Al", 0.1639, 0.3631, 0.446], ["Al", 0.402, 0.1898, 0.8558], ["Al", 0.6596, 0.9934, 0.7675], ["O", 0.9741, 0.6706, 0.8294], ["O", 0.8108, 0.0981, 0.3057], ["Al", 0.753, 0.7213, 0.6577], ["Al", 0.2854, 0.4991, 0.6743], ["Al", 0.7803, 0.7261, 0.2834], ["O", 0.1629, 0.067, 0.6537], ["O", 0.4209, 0.8195, 0.6274], ["La", 0.5209, 0.6645, 0.3637], ["O", 0.3962, 0.8791, 0.539], ["O", 0.3146, 0.2773, 0.8371], ["Al", 0.2252, 0.3749, 0.5653], ["Al", 0.4577, 0.9812, 0.8236], ["Al", 0.4603, 0.4773, 0.4856], ["O", 0.6232, 0.1959, 0.3018], ["Al", 0.0429, 0.0246, 0.4119], ["O", 0.011, 0.9654, 0.5439], ["O", 0.1526, 0.3058, 0.6604], ["O", 0.9338, 0.8759, 0.8869], ["O", 0.8259, 0.5974, 0.2889], ["O", 0.8754, 0.374, 0.8047], ["O", 0.7513, 0.3038, 0.4817], ["O", 0.7494, 0.018, 0.4984], ["Al", 0.4781, 0.9802, 0.595], ["O", 0.9166, 0.4332, 0.6041], ["O", 0.039, 0.2895, 0.5708], ["O", 0.5394, 0.8504, 0.4295], ["O", 0.9719, 0.6683, 0.5239], ["O", 0.4277, 0.3025, 0.6351], ["O", 0.9738, 0.0837, 0.3649], ["Al", 0.2813, 0.2461, 0.6768], ["Al", 0.9971, 0.5616, 0.7903], ["O", 0.3569, 0.0246, 0.62], ["O", 0.6534, 0.4194, 0.7704], ["Al", 0.0288, 0.3626, 0.6334], ["O", 0.1337, 0.5265, 0.6711], ["Al", 0.6076, 0.5735, 0.7759], ["Al", 0.1115, 0.6343, 0.486], ["O", 0.1799, 0.6269, 0.7705], ["O", 0.9746, 0.2511, 0.4376], ["O", 0.1446, 0.156, 0.4559], ["Al", 0.8036, 0.1833, 0.4643], ["O", 0.6886, 0.6086, 0.7109], ["O", 0.7263, 0.1321, 0.3998], ["O", 0.6186, 0.7441, 0.6303], ["O", 0.3078, 0.4098, 0.4023], ["O", 0.9606, 0.8541, 0.4471], ["La", 0.8516, 0.0355, 0.5786], ["O", 0.5647, 0.6381, 0.4539], ["O", 0.3683, 0.2035, 0.3499], ["O", 0.2842, 0.0957, 0.9065], ["La", 0.9724, 0.0771, 0.7124], ["Al", 0.2892, 0.3459, 0.7781], ["O", 0.507, 0.7274, 0.5387], ["Al", 0.2957, 0.0303, 0.3471], ["O", 0.2503, 0.6547, 0.3433], ["O", 0.9021, 0.896, 0.2617], ["H", 0.5497, 0.1986, 0.2825], ["H", 0.5567, 0.5651, 0.2463], ["H", 0.1909, 0.8785, 0.2687], ["H", 0.5564, 0.9284, 0.2079], ["H", 0.5077, 0.9539, 0.9115], ["H", 0.9124, 0.2618, 0.9058], ["H", 0.2947, 0.0174, 0.9176], ["H", 0.8788, 0.825, 0.9167]]}, "structure_after_r2scan": {"lattice_angstrom": [[11.0, 0.0, 0.0], [-5.5, 9.526, 0.0], [0.0, 0.0, 25.835]], "sites_fractional": [["Mo", 0.129, 0.5955, 0.0624], ["S", 0.7963, 0.2627, 0.0011], ["S", 0.7957, 0.261, 0.1222], ["Mo", 0.2968, 0.9294, 0.0624], ["S", 0.9628, 0.5958, 0.0019], ["S", 0.9622, 0.5944, 0.1231], ["Mo", 0.1298, 0.0955, 0.0624], ["S", 0.796, 0.7599, 0.002], ["S", 0.7954, 0.7626, 0.1228], ["Mo", 0.2958, 0.4293, 0.0627], ["S", 0.9651, 0.0959, 0.0008], ["S", 0.9617, 0.0949, 0.1222], ["Mo", 0.4626, 0.7614, 0.0614], ["S", 0.1302, 0.4299, 0.0017], ["S", 0.1279, 0.4281, 0.1227], ["Mo", 0.4628, 0.2623, 0.0623], ["S", 0.1283, 0.927, 0.0028], ["S", 0.1298, 0.929, 0.1232], ["Mo", 0.6288, 0.5949, 0.0622], ["S", 0.296, 0.264, 0.0024], ["S", 0.2961, 0.2622, 0.123], ["Mo", 0.7968, 0.9284, 0.0611], ["S", 0.462, 0.594, 0.0016], ["S", 0.4629, 0.5963, 0.1228], ["Mo", 0.6295, 0.0955, 0.0616], ["S", 0.2952, 0.7621, 0.0017], ["S", 0.2972, 0.7624, 0.1226], ["Mo", 0.7962, 0.4287, 0.0621], ["S", 0.4628, 0.0964, 0.0019], ["S", 0.4641, 0.0961, 0.1226], ["Mo", 0.9624, 0.7612, 0.0629], ["S", 0.6292, 0.4286, 0.0017], ["S", 0.6297, 0.4287, 0.1228], ["Mo", 0.9628, 0.2621, 0.0616], ["S", 0.6291, 0.9283, 0.0007], ["S", 0.6305, 0.9277, 0.1207], ["O", 0.24, 0.1737, 0.7427], ["O", 0.1373, 0.9639, 0.3762], ["O", 0.1066, 0.3021, 0.7896], ["Al", 0.9217, 0.8094, 0.5121], ["Al", 0.3696, 0.179, 0.5831], ["Al", 0.9093, 0.7885, 0.8263], ["O", 0.3376, 0.044, 0.8095], ["O", 0.0377, 0.9521, 0.794], ["O", 0.1448, 0.5382, 0.4415], ["O", 0.9758, 0.3975, 0.3491], ["O", 0.2858, 0.4407, 0.4996], ["O", 0.8377, 0.0917, 0.7878], ["Al", 0.5825, 0.267, 0.489], ["Al", 0.1048, 0.5582, 0.3751], ["Al", 0.6173, 0.6721, 0.5682], ["O", 0.2529, 0.2392, 0.5622], ["O", 0.6586, 0.1115, 0.6001], ["Al", 0.3678, 0.6739, 0.774], ["Al", 0.1908, 0.9325, 0.6507], ["O", 0.1999, 0.8192, 0.4581], ["Al", 0.3609, 0.8405, 0.3234], ["La", 0.0847, 0.1185, 0.8702], ["Al", 0.6214, 0.82, 0.4816], ["O", 0.0047, 0.6439, 0.3881], ["O", 0.7356, 0.7174, 0.809], ["Al", 0.5935, 0.4212, 0.6021], ["Al", 0.2019, 0.0018, 0.7636], ["Al", 0.7504, 0.4912, 0.7108], ["O", 0.6131, 0.1239, 0.7907], ["O", 0.1926, 0.8738, 0.7167], ["O", 0.1742, 0.6327, 0.5488], ["O", 0.6636, 0.9448, 0.7063], ["Al", 0.8707, 0.9914, 0.3109], ["Al", 0.0204, 0.6179, 0.5826], ["Al", 0.6802, 0.3071, 0.8093], ["Al", 0.7652, 0.2794, 0.6285], ["O", 0.359, 0.4196, 0.7142], ["O", 0.3969, 0.9677, 0.3734], ["O", 0.5284, 0.4957, 0.5491], ["O", 0.585, 0.4932, 0.3608], ["O", 0.0901, 0.7455, 0.6339], ["O", 0.6027, 0.6672, 0.2628], ["La", 0.7775, 0.4689, 0.3396], ["Al", 0.3586, 0.7125, 0.5696], ["O", 0.3221, 0.5408, 0.6039], ["O", 0.4855, 0.8564, 0.7926], ["O", 0.4323, 0.9551, 0.8885], ["O", 0.8793, 0.2308, 0.6612], ["Al", 0.9414, 0.2641, 0.812], ["O", 0.4944, 0.3497, 0.456], ["Al", 0.0705, 0.809, 0.4126], ["O", 0.4305, 0.5548, 0.7952], ["O", 0.6175, 0.0602, 0.2166], ["O", 0.9575, 0.2445, 0.8798], ["O", 0.5001, 0.0912, 0.4606], ["O", 0.4027, 0.6741, 0.7074], ["O", 0.2738, 0.9261, 0.2909], ["Al", 0.1666, 0.1096, 0.5156], ["O", 0.534, 0.9012, 0.3082], ["Al", 0.5544, 0.0168, 0.4091], ["O", 0.7306, 0.6061, 0.6084], ["Al", 0.1146, 0.6739, 0.6982], ["Al", 0.6489, 0.0718, 0.2826], ["Al", 0.4339, 0.356, 0.3888], ["O", 0.576, 0.2753, 0.8626], ["Al", 0.3464, 0.9592, 0.4906], ["O", 0.8873, 0.9013, 0.6582], ["O", 0.7651, 0.8224, 0.3401], ["O", 0.5497, 0.2727, 0.5575], ["O", 0.7573, 0.7913, 0.5274], ["O", 0.9366, 0.5759, 0.7248], ["O", 0.6901, 0.3725, 0.658], ["Al", 0.9035, 0.2178, 0.3664], ["O", 0.2952, 0.0633, 0.5229], ["Al", 0.5336, 0.8098, 0.6707], ["Al", 0.1713, 0.3738, 0.4444], ["Al", 0.3984, 0.1934, 0.8568], ["Al", 0.6609, 0.9999, 0.7678], ["O", 0.9749, 0.6762, 0.8296], ["O", 0.8174, 0.119, 0.3051], ["Al", 0.7553, 0.7298, 0.6574], ["Al", 0.2885, 0.5073, 0.6738], ["Al", 0.7856, 0.748, 0.2783], ["O", 0.1652, 0.0755, 0.6539], ["O", 0.4242, 0.828, 0.6271], ["La", 0.5295, 0.6782, 0.3621], ["O", 0.4008, 0.8889, 0.5384], ["O", 0.3131, 0.2824, 0.8375], ["Al", 0.2307, 0.3855, 0.5637], ["Al", 0.4567, 0.9861, 0.8231], ["Al", 0.4664, 0.4873, 0.4842], ["O", 0.6318, 0.2172, 0.3053], ["Al", 0.0442, 0.0354, 0.4109], ["O", 0.016, 0.9733, 0.5431], ["O", 0.1543, 0.314, 0.6608], ["O", 0.9307, 0.8791, 0.8872], ["O", 0.8376, 0.6237, 0.2817], ["O", 0.8743, 0.3807, 0.8047], ["O", 0.7572, 0.3111, 0.4844], ["O", 0.7562, 0.0269, 0.4971], ["Al", 0.4806, 0.9891, 0.5948], ["O", 0.9198, 0.4416, 0.6037], ["O", 0.0446, 0.2999, 0.5703], ["O", 0.5458, 0.8615, 0.4281], ["O", 0.9767, 0.6773, 0.5226], ["O", 0.4296, 0.3107, 0.6351], ["O", 0.9786, 0.0976, 0.3636], ["Al", 0.2831, 0.2537, 0.677], ["Al", 0.9989, 0.5685, 0.79], ["O", 0.3581, 0.0321, 0.6195], ["O", 0.6535, 0.4263, 0.7703], ["Al", 0.0327, 0.3718, 0.6328], ["O", 0.1371, 0.5354, 0.6706], ["Al", 0.6074, 0.5795, 0.7754], ["Al", 0.1184, 0.6457, 0.4856], ["O", 0.1815, 0.6333, 0.77], ["O", 0.9815, 0.2656, 0.4366], ["O", 0.1463, 0.1656, 0.4554], ["Al", 0.8107, 0.1942, 0.4642], ["O", 0.6912, 0.6169, 0.7108], ["O", 0.7329, 0.1434, 0.4001], ["O", 0.6213, 0.753, 0.6296], ["O", 0.3155, 0.4186, 0.4008], ["O", 0.9637, 0.8635, 0.4459], ["La", 0.8558, 0.0442, 0.5772], ["O", 0.5716, 0.6482, 0.4525], ["O", 0.3822, 0.2158, 0.3477], ["O", 0.2765, 0.0969, 0.9067], ["La", 0.9723, 0.0876, 0.711], ["Al", 0.2895, 0.3527, 0.7784], ["O", 0.511, 0.7362, 0.5375], ["Al", 0.301, 0.0413, 0.3465], ["O", 0.2625, 0.6686, 0.3421], ["O", 0.9027, 0.9193, 0.2568], ["H", 0.5432, 0.2147, 0.301], ["H", 0.5611, 0.5807, 0.2438], ["H", 0.1937, 0.8883, 0.2683], ["H", 0.5813, 0.9649, 0.2055], ["H", 0.4873, 0.9282, 0.9093], ["H", 0.9042, 0.2582, 0.9064], ["H", 0.2806, 0.0139, 0.9162], ["H", 0.8716, 0.8271, 0.916]]}, "definitions": "The barrier for holes is the channel's valence edge less the insulator's, and that for electrons is the insulator's conduction edge less the channel's. By our own rule, the glass's valence edge passes over one filled level for every 20 anions, which in oxides usually puts it 0.2 to 0.7 eV under the highest, and with nitrogen can put it further. Its conduction edge passes over up to as many empty levels that are spread over fewer than ten atoms.", "run_times": ["r²SCAN and HSE06 on the channel in our DFT code, 2 runs (3 to 12 atoms): 8 to 30 s each on 16 vCPUs (AMD EPYC, Intel Xeon).", "melt, quench and vibrations of the glass with PET-MAD, 6 runs (120 atoms): 2,777 to 2,895 s each on 4 vCPUs (AMD EPYC).", "r²SCAN relaxation of the glass in our DFT code, 6 runs (120 atoms): 106 to 367 s each on 16 vCPUs (AMD EPYC, Intel Xeon).", "levels of the glass in our DFT code, once with HSE06 and twice with dielectric-dependent PBE0, 6 runs (120 atoms): 172 to 497 s each on 16 vCPUs (AMD EPYC, Intel Xeon).", "melt and quench of the film with PET-MAD, 16 runs (142 atoms): 2,081 to 4,354 s each on 4 vCPUs (AMD EPYC).", "relaxation of the sheet on the film with PET-MAD and D3, 16 runs (178 atoms): 449 to 817 s each on 4 vCPUs (AMD EPYC).", "r²SCAN+rVV10 relaxation of the stack in our DFT code, 16 runs (178 atoms): 58 to 168 s each on 16 vCPUs (AMD EPYC, Intel Xeon)."]}